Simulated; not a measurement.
{"formula": "CsUO2(SeO3)Cl", "space_group": "P2_1/c", "property": "refractive index and optical absorption", "method": {"name": "r²SCAN by independent particles, moved to HSE06's gap, without excitons, local fields, phonons or spin–orbit coupling", "program": "dft", "known_error": "In our tests on 54 crystals with direct gaps over 1.2 eV, it missed the refractive index measured below the gap by 3% on average, while Abbe numbers were about a quarter too high, and absorption near the edge was often only half the measured."}, "notes": ["The onsets share the error of HSE06's gap.", "The remaining notes are on the crystal's structure and ground state.", "Where empty 5f levels set the gap, that in r²SCAN can be far narrower than a hybrid functional's, and we haven't tested it against measurement.", "With spin–orbit coupling a gap in r²SCAN is usually too narrow, so it needn't be nearer the real one than the gap without."], "caution": "Some of these results are doubtful; see the notes after them.", "values": {"refractive_index_at_long_wavelengths": 1.74, "electronic_permittivity": 3.01, "refractive_index_at_589_nm": 1.77, "refractive_index_at_589_nm_by_polarisation": {"along c": 1.73, "along b": 1.77, "perpendicular to the bc plane": 1.81}, "birefringence_at_long_wavelengths": 0.069, "birefringence_at_589_nm": 0.076, "abbe_number": 31, "onset_of_direct_absorption_at_1_per_μm_eV": 4.22, "onset_above_band_gap_eV": 0.12, "onset_of_direct_absorption_at_10_per_μm_eV": 4.68, "direct_absorption_at_589_nm_per_μm": 0, "efficiency_of_an_ideal_solar_cell_0.5_μm_thick_by_direct_absorption_percent": 0.0}, "structure": {"cell": {"a": 6.58, "b": 11.068, "c": 12.471, "beta": 119.07}, "sites": [["Cs", "4e", 0.0838, 0.003, 0.3147], ["U", "4e", 0.4105, 0.1659, 0.0537], ["Se", "4e", 0.1889, 0.6634, 0.5326], ["Cl", "4e", 0.3633, 0.1069, 0.617], ["O", "4e", 0.0887, 0.1327, 0.0787], ["O", "4e", 0.211, 0.1989, 0.8959], ["O", "4e", 0.2817, 0.7337, 0.966], ["O", "4e", 0.3354, 0.5453, 0.5096], ["O", "4e", 0.3945, 0.6331, 0.2892]], "relaxed_in": "r²SCAN", "starting_structure": "a measured one from the Crystallography Open Database"}, "ground_state": {"method": "r²SCAN", "program": "dft", "energy_above_hull_meV_per_atom": 0, "magnetic_order": "none"}, "notes_on_the_results": {"notes": ["Every transition is moved up by 1.66 eV, which makes the least direct gap 4.11 eV, as in HSE06. That is also its band gap, to within 0.02 eV.", "The transition across r²SCAN's least direct gap, at Γ, is forbidden or nearly so: its Kane energy 2|p|²/m is under 0.01 eV. The first transition at that point whose mean Kane energy is 1 eV or more lies 2.98 eV higher.", "Some polarisation reaches 1 per μm at 4.21 eV, and at 4.45 eV all of them do, a spread of 0.24 eV. The first polarisation lies along b and the last nearly perpendicular to the ab plane, 90° apart.", "Up to 11 eV, the mean ε₂, smoothed by 0.1 eV, has 5 peaks, of which the lowest in energy and the most prominent are 1.9 at 5.0 eV, 1.2 at 7.2 eV, 1.8 at 8.2 eV and 3.5 at 9.1 eV.", "With an empty 5f shell, the real absorption can begin far under HSE06's gap. UO₃'s begins about 1 eV under it (Wei et al., Chem. Sci. 16, 6744, 2025), and uranyl salts absorb from 2.5 eV (Skrodzki et al., Sci. Rep. 8, 11629, 2018), though our HSE06 gives UO₂F₂ a gap of 5.0 eV. If p, d or f levels of uranium form a band edge, spin–orbit coupling mixes them, which can brighten a weak or forbidden transition, though not one that parity forbids, and can shrink the spread between polarisations. r²SCAN misplaces the f levels of uranium, so the transitions from or to them are unreliable.", "Spin–orbit coupling, which is left out, narrows the least direct gap by 0.22 eV, and may move the onsets by as much.", "A uranyl group also absorbs light from about 2.5 eV (Skrodzki et al., 2018, Sci. Rep. 8, 11629), by an excitation within the group, which a band gap leaves out.", "The remaining notes are on the crystal's structure and ground state.", "The ground state's band edges weren't searched for again with spin–orbit coupling, so its gap with that may be too wide."]}, "run_times": {"this_property": ["HSE06 single point with band energies (36 atoms, 12 k-points, bands at 6 k-points): 5.6 min on 32 vCPUs (Intel Xeon).", "r²SCAN single point with independent-particle optics (36 atoms, 24 k-points, 348 bands, k·p interpolation between the k-points): 76 s on 16 vCPUs (AMD EPYC).", "r²SCAN single point with independent-particle optics (36 atoms, 24 k-points, 1 k-point for the optics, 107 empty bands): 32 s on 16 vCPUs (AMD EPYC).", "Together these used 3.5 vCPU-hours."]}}